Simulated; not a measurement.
{"formula": "Rb3K2NaBr6", "space_group": "C2/m", "property": "spin–orbit splittings at the band edges", "method": {"name": "r²SCAN with spin–orbit coupling", "program": "dft", "known_error": "In our tests on 11 semiconductors with no atom heavier than tellurium, r²SCAN's split-off energies were typically 5% under the measured ones (in Carrier and Wei, arXiv:cond-mat/0403409), while its gaps are usually too narrow, and its spin splittings have had only one test against measurement (Sakano et al., arXiv:1205.3005)."}, "notes": ["The bands, and so the gap, were made self-consistent with spin–orbit coupling, with no atom moved.", "The crystal has an inversion, which with time reversal keeps every level twofold, so no band's spins are split.", "The remaining notes are on the crystal's structure and ground state.", "The gap of a halide in r²SCAN+rVV10 is typically 25 to 35% too narrow, by our tests."], "caution": "Some of these results are doubtful; see the notes after them.", "values": {"r²SCAN_gap_without_the_coupling_eV": 4.94, "r²SCAN_gap_with_the_coupling_eV": 4.79, "valence_top_at": "Γ", "conduction_bottom_at": "Γ", "valence_spin_splitting_meV": 0, "valence_spin_splitting_coefficient_α_eV_Å": 0, "conduction_spin_splitting_meV": 0, "conduction_spin_splitting_coefficient_α_eV_Å": 0}, "structure": {"cell": {"a": 8.052, "b": 13.936, "c": 8.111, "beta": 109.37}, "sites": [["Rb", "2a", 0, 0, 0], ["Rb", "4g", 0, 0.329, 0], ["K", "4h", 0, 0.1656, 0.5], ["Na", "2d", 0, 0.5, 0.5], ["Br", "4i", 0.2594, 0, 0.7307], ["Br", "8j", 0.2342, 0.3411, 0.7268]], "relaxed_in": "r²SCAN+rVV10", "starting_structure": "a calculated one from the Alexandria database"}, "ground_state": {"method": "r²SCAN+rVV10", "program": "dft", "energy_above_hull_meV_per_atom": 18, "magnetic_order": "none"}, "notes_on_the_results": {"notes": ["Without the coupling, the valence edge at Γ has three levels within 15 meV. With it, the second pair of levels there lies 9.8 meV lower than the first, and the third 340 meV lower. The closest fit to one threefold level has a split-off energy of 335 meV. That doesn't count as a value, since without the coupling another level lies only 263 meV beyond them, and may be among those pairs.", "Without the coupling, the conduction edge isn't a threefold level that lies clear of the other bands, so it gets no split-off energy."]}, "run_times": {"this_property": ["r²SCAN single point, 2 runs (12 atoms): 12 s (3×3×3 k-mesh) and 19 s (96 k-points) on 4 vCPUs (Intel Xeon).", "r²SCAN single point with band energies (12 atoms, 3×3×3 k-mesh, bands at 75 k-points): 6 s on 16 vCPUs (AMD EPYC).", "r²SCAN single point with band energies (12 atoms, 3×3×3 k-mesh, bands at 5 k-points): 6 s on 4 vCPUs (AMD EPYC).", "r²SCAN+SOC single point with band energies (12 atoms, 3×3×3 k-mesh, with a search for the band edges over many further k-points): 12 s on 16 vCPUs (Intel Xeon).", "Together these used 7.3 vCPU-minutes."]}}